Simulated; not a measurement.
{"material": "rutile TiO₂ with 2 Sb for Ti and 2 N for O in 8 formula units, in the lowest arrangement found, stress-free", "wanted": "its permittivity, soft modes and gap, as a capacitor's dielectric", "series": ["rutile TiO₂ with 2 M for Ti and 2 N for O in 8 formula units, in the lowest arrangement found, stress-free: M changes", "rutile TiO₂ with n times 1 Sb for Ti and 1 N for O, in the lowest arrangement found, stress-free: the share changes"], "method": "Plane-wave PAW DFT in VASP 6.6.1 (a patched build, r10), at 0 K and without spin, in a neutral periodic cell, Ti₆Sb₂O₁₄N₂. It has a cutoff of 600 eV, mostly the GW potentials, a correction for Pulay stress, and 16 k-points, moved a quarter of a step off Γ. The learned potential PET-MAD relaxed all 96 distinct arrangements of the added and missing atoms. It then searched for distortions from 222 shaken starts, and PBEsol relaxed its lowest 6 minima and went on from the lowest. The arrangements had two searches, of which the second and longer favoured symmetric ones, and replaced the first only if PBEsol put it 3 meV per formula unit lower. As the cell repeats, its added Sb atoms form endless rows of sites under 4.7 Å apart. Each functional relaxed the atoms and the lattice itself, and went on downhill wherever a vibration at Γ was unstable, alone or with a strain, whose stiffness was taken from the learned potential. So only distortions with this cell's period were tried. Force constants are by central differences: along all 69 directions in PBEsol, and along the soft and polar ones (13 in r²SCAN+rVV10 and 11 in the LDA) in the others, with PBEsol's between the rest. Optical permittivities and Born charges are by perturbation theory, which VASP doesn't have for meta-GGAs. So each permittivity that is labelled r²SCAN+rVV10 has that functional's structure and forces, but PBEsol's optical part and Born charges on that structure. For fields of 1 MV/cm, the atoms are relaxed at fixed strain under the field's forces on their zero-field Born charges, with the symmetry that the field leaves. Gaps are on a finer mesh through Γ. A hybrid's is for the r²SCAN+rVV10 structure, as PBEsol's gap there plus the hybrid's change from it on a coarse mesh. The dielectric-dependent hybrid is PBE0 with its share of exact exchange set to 1 over PBEsol's mean optical permittivity there.", "definitions": "Permittivities are relative and at fixed strain, for one domain with classical ions at 0 K, and have no part from moving walls, hopping defects or carriers. a, b and c are the conventional axes of the ideal rutile structure, as this cell deforms them. Where it shears them, values along a, b and c are along the three perpendicular directions that lie nearest to them. A mean is a third of the trace. A numerical range is for every force constant being 0.1 eV/Å² stiffer or softer, and a permittivity is given as over a value where a direction that carries a dipole is too flat to resolve. The permittivity between two fields is the change in electric displacement over the change in field, each applied to the relaxed cell. An axis's soft mode is the lowest transverse vibration that gives at least a tenth of the ions' permittivity along it, or else the one that gives most. Where several give about a tenth, a slight change in the forces can change which that is. A negative frequency is an imaginary one. A polar distortion is one that allows a polarisation which the ions on their ideal sites wouldn't, and may be only a dopant's off-centring. Shifts are from the nearest ideal sites, less the anions' mean shift. Their polarisation has no part from the electrons, and includes that of the atoms that move around a dopant or vacancy, which isn't ferroelectricity. Space groups hold within 0.012 Å, and coordinations are Hoppe's effective ones. A cell's framework is the bonds of the cations on Ti's sites, up to 1.3 times each one's mean length. The cell counts as its phase while it keeps most of the ideal framework's bonds, gains few others, and keeps roughly its shape, so it may be tilted, distorted, or rebuilt around a dopant.", "known_errors": ["Against measurements, where the first method is judged by marks that were set beforehand. In these checks alone, a cell with any polar distortion counts as having a 1/ε of 0, since none of the measured crystals is ferroelectric.", "1/ε of rutile, anatase, SnO₂ and GeO₂ at room temperature, in r²SCAN+rVV10, PBEsol and the LDA: 7 values are off by a mean 27%, 31% and 21%, or with signs −23%, −31% and −19% (mark 20%). That misses.", "1/ε of rutile, titanates and BaZrO₃ under 50 K, in r²SCAN+rVV10, PBEsol and the LDA: 6 values are off by a mean 32%, 49% and 31%, or with signs −27%, −49% and −2.7% (mark 20%). That misses.", "1/ε between undoped oxides or their axes, in r²SCAN+rVV10, PBEsol and the LDA: 20 changes are off by 23%, 24% and 26% of their mean size (mark 50%); the sign is right in 20, 20 and 20 of 20 (mark 80%). That passes. Scored again afterwards, with each polar cell's own permittivity: 20 changes are off by 24%, 26% and 26% of their mean size; the sign is right in 20, 19 and 20 of 20.", "1/ε with doping or alloying, in rutile, perovskites and MgO, where Al in rutile has only a sign, in r²SCAN+rVV10, PBEsol and the LDA: 7 changes are off by 132%, 122% and 136% of their mean size (mark 50%); the sign is right in 8, 5 and 7 of 10 (mark 80%). That misses. Scored again afterwards, with each polar cell's own permittivity: 7 changes are off by 62%, 72% and 63% of their mean size; the sign is right in 8, 6 and 7 of 10.", "SrTiO₃'s permittivity between ±1 MV/cm at room temperature, from a fit that is probably extrapolated, and which of two directions in rutile a field lowers more, in r²SCAN+rVV10, PBEsol and the LDA: 1 value is off by 39%, 54% and 17%, or with signs 39%, 54% and 17% (mark 30%); the sign is right in 1, 1 and 1 of 1 (mark 100%). That misses.", "Undoped oxides' soft modes at room temperature, in r²SCAN+rVV10, PBEsol and the LDA: 11 values are off by a mean 17%, 27% and 15%, or with signs −14%, −27% and −9% (mark 15%). That misses.", "Undoped oxides' lattice constants at room temperature, in r²SCAN+rVV10, PBEsol and the LDA: 12 values are off by a mean 0.2%, 0.3% and 1.2%, or with signs −0.2%, −0.3% and −1.2% (mark 0.5%). That passes.", "Undoped oxides' optical permittivity, which for the first method is PBEsol's on its structure, in r²SCAN+rVV10, PBEsol and the LDA: 7 values are off by a mean 15%, 16% and 15%, or with signs 15%, 16% and 15% (mark 10%). That misses.", "Undoped oxides' gaps, mostly optical ones, in HSE06, the dielectric-dependent hybrid, r²SCAN+rVV10, PBEsol and the LDA: 18 values are off by a mean 8%, 6%, 29%, 42% and 40%, or with signs −2.6%, 3.0%, −29%, −42% and −40% (mark 10%); 11 changes are off by 38%, 20%, 38%, 48% and 43% of their mean size (mark 50%); the sign is right in 10, 11, 10, 9 and 10 of 11 (mark 80%). That passes.", "Undoped rutile TiO₂ is much too soft here. Its permittivity in r²SCAN+rVV10 is about 270 along a and 440 along c, against a measured 90 and 167 at room temperature, and 115 and 251 at 4 K (Samara and Peercy). So it probably turns polar too readily with strain or dopants. In PBEsol even the stress-free crystal distorts, by its vibration at (½, ½, ¼), which the real one doesn't.", "A ferroelectric cell's permittivity is that of one frozen domain. So a dopant or strain that makes it more polar can lower it here, and yet raise it at room temperature, by bringing the Curie point nearer. No such permittivity has a check against measurements.", "A finer k-mesh moved a soft mode's force constant by up to 0.1 eV/Å² in rutile, anatase and SrTiO₃, which is about 3% of a permittivity of 100, and 30% of one of 1,000. Equivalent axes can differ by as much. Four cases were repeated whole on finer meshes, which moved their gaps by under 1%.", "In the first 63 repeats in Quantum ESPRESSO, with other potentials, PBEsol's 1/ε differed by a median 3%. Soft crystals differed more: KTaO₃'s permittivity was about 330 here and 2,500 there, and BaO's 109 and 75.", "A doped cell is one arrangement, and not an average over them. So the arrangement, and the cell's shape, can decide the sign of a change, and of a trend with the share.", "The learned potential slightly favours polar forms. Of the first 135 cells that were searched again from another seed, two ended lower, by 1 and 4 meV per formula unit. "], "doubts": ["Some of these results are doubtful; see the notes after them."], "principal_static_permittivities": {"PBEsol": [62.7, 155, 249], "LDA": [58.1, 85.8, 313]}, "its_share_of_the_ions'_permittivity": {"PBEsol": [0.24, 0.24, 0.14], "LDA": [0.4, 0.4, 0.1]}, "the_cell's_lowest_and_highest_optical_vibration_per_cm": {"PBEsol": [44, 874]}, "gap_eV": {"PBEsol": 1.17, "LDA": 1.14, "HSE06": 2.63, "dielectric-dependent hybrid": 2.39}, "dielectric-dependent_hybrid's_share_of_exact_exchange": 0.136, "space_group": {"r²SCAN+rVV10": "Imm2, whose arrangement is itself polar", "PBEsol": "Cm, with a polar distortion", "LDA": "Imm2, whose arrangement is itself polar"}, "a_b_c_A": {"PBEsol": [4.636, 4.636, 3.015], "LDA": [4.595, 4.595, 2.994]}, "angles_deg": {"PBEsol": [90.1, 89.9, 89.7], "LDA": [90.0, 90.0, 89.7]}, "volume_per_formula_unit_A3": {"PBEsol": 32.4, "LDA": 31.61}, "polarisation_of_the_ions'_shifts_by_formal_charges_uC_per_cm2": {"PBEsol": 9.3, "LDA": 6.9}, "changes": {"from": "rutile TiO₂, stress-free", "the gap, in eV": {"PBEsol": -0.7, "LDA": -0.7, "HSE06": -0.77, "dielectric-dependent hybrid": -0.61, "methods_agree_on_the_sign": "yes"}}, "notes_on_the_results": {"doubts": ["In r²SCAN+rVV10 a vibration that carries a dipole is so soft that the static permittivity along b (the most polarisable axis in PBEsol) is uncertain by more than 20%.", "The cell has a polar distortion in PBEsol but not in r²SCAN+rVV10 and the LDA, so their static permittivities may lie on opposite sides of a polar instability.", "In PBEsol a field of 1 MV/cm seems to switch the cell to another polarisation or form, which may even lie slightly lower, so the permittivity between the fields includes that jump, and may not be reversible.", "In r²SCAN+rVV10, PBEsol and the LDA the cell is polar, so its permittivity may be a frozen ferroelectric's, and far from that at room temperature."]}, "run_times": ["a search with the learned potential PET-MAD, 3 runs (24 atoms): 92 to 166 s each on 16 vCPUs (AMD EPYC, Intel Xeon).", "a search with the learned potential PET-MAD, 3 runs (24 atoms): 108 to 199 s each on 32 vCPUs (AMD EPYC, Intel Xeon).", "PBEsol relaxation in VASP, 22 runs (24 atoms): 64 to 603 s each on 16 vCPUs (AMD EPYC, Intel Xeon).", "PBEsol forces on displaced atoms in VASP, 10 runs (24 atoms): 736 to 1,319 s each on 16 vCPUs (AMD EPYC, Intel Xeon).", "r²SCAN+rVV10 relaxation in VASP, 5 runs (24 atoms): 312 to 1,795 s each on 16 vCPUs (AMD EPYC, Intel Xeon).", "PBEsol permittivity and Born charges by perturbation theory in VASP, 3 runs (24 atoms): 1,238 to 2,000 s each on 16 vCPUs (AMD EPYC, Intel Xeon).", "r²SCAN+rVV10 forces on displaced atoms in VASP, 8 runs (24 atoms): 472 to 1,106 s each on 16 vCPUs (AMD EPYC, Intel Xeon).", "r²SCAN+rVV10 relaxation under constant forces in VASP, 3 runs (24 atoms): 1,029 to 1,679 s each on 16 vCPUs (AMD EPYC).", "r²SCAN+rVV10 levels on a fine mesh in VASP (24 atoms): 444 s on 16 vCPUs (AMD EPYC).", "PBEsol relaxation under constant forces in VASP, 2 runs (24 atoms): 739 to 773 s each on 16 vCPUs (AMD EPYC, Intel Xeon).", "PBEsol levels on a fine mesh in VASP, 4 runs (24 atoms): 222 to 348 s each on 16 vCPUs (AMD EPYC, Intel Xeon).", "LDA relaxation in VASP, 3 runs (24 atoms): 133 to 431 s each on 16 vCPUs (AMD EPYC, Intel Xeon).", "LDA forces on displaced atoms in VASP, 2 runs (24 atoms): 365 to 851 s each on 16 vCPUs (AMD EPYC, Intel Xeon).", "LDA permittivity and Born charges by perturbation theory in VASP (24 atoms): 1,688 s on 16 vCPUs (AMD EPYC).", "LDA relaxation under constant forces in VASP (24 atoms): 489 s on 16 vCPUs (AMD EPYC).", "LDA levels on a fine mesh in VASP (24 atoms): 238 s on 16 vCPUs (AMD EPYC).", "HSE06 single point in VASP, 3 runs (24 atoms): 691 to 873 s each on 32 vCPUs (AMD EPYC, Intel Xeon).", "dielectric-dependent hybrid single point in VASP (24 atoms): 627 s on 32 vCPUs (Intel Xeon)."]}